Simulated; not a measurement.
{"formula": "UAl2", "space_group": "Fd-3m", "property": "phonon spectrum", "method": {"name": "harmonic phonons by finite displacements in r²SCAN", "program": "The DFT code for the forces and phonopy 4.13 for the interpolation, with our own scripts for the force constants and sums", "known_error": "Our tests against measurement had no spectrum whose electrons changed their state."}, "notes": ["The vibrations are calculated without spin–orbit coupling, which can shift them with such heavy atoms.", "The remaining notes are on the crystal's structure and ground state.", "A partly filled 5f shell has several states in r²SCAN, and a calculation can end in one that is up to 0.1 eV per atom above the lowest, with another gap and another ranking of the magnetic orders. In our tests, r²SCAN's volumes for metals with moments on uranium ran from 4% too small to 7% too large.", "DFT can miss strong correlation in the 5f bands of uranium, so the real states at the Fermi level may be quite different.", "r²SCAN can give a metal moments that are too large, or that the real one lacks, and can choose the wrong order."], "caution": "Some of these results are doubtful; see the notes after them.", "values": {"has_imaginary_modes": null, "highest_frequency_cm-1": null, "mean_frequency_cm-1": null, "zero_point_energy_meV_per_atom": null, "vibrational_entropy_J_per_K_mol_atoms": null, "isochoric_heat_capacity_J_per_K_mol_atoms": null}, "structure": {"origin_choice": 2, "cell": {"a": 7.791}, "sites": [["U", "8a", 0.125, 0.125, 0.125], ["Al", "16d", 0.5, 0.5, 0.5]], "relaxed_in": "r²SCAN", "starting_structure": "a calculated one from the Materials Project"}, "ground_state": {"method": "r²SCAN", "program": "dft", "energy_above_hull_meV_per_atom": 0, "magnetic_order": "antiferromagnetic"}, "notes_on_the_results": {"notes": ["The spectrum isn't settled, since shifts of the atoms by about 0.003 Å changed the energy or the moments by more than harmonic forces allow.", "So the following numbers, which the forces give all the same, don't count as values. They may be far off, and show neither that the crystal is stable nor that it would distort. They were found by frozen waves at 3 distinct wavevectors, interpolated by phonopy from a superlattice that is at least 11 Å across. The lowest mode is 603i cm⁻¹ at L.", "At Γ the optical modes are at 58 (×3), 174 (×3), 197 (×3), 269 (×2), 312 (×3) and 405 cm⁻¹. No mode elsewhere is higher.", "On the zone's boundary, where a wave doubles the cell, the lowest mode at each point is 603i cm⁻¹ at L and 407i cm⁻¹ at X.", "With every imaginary mode, which is 9.4% of all, taken as a real one of the same size, the sums over the zone give a mean frequency of 203 cm⁻¹, a zero-point energy of 37.7 meV per atom, and at 298 K an entropy of 33.1 and a heat capacity of 22.5 J/(K·mol of atoms).", "The remaining notes are on the crystal's structure and ground state.", "The ground state's moments on uranium are the spins alone, without the orbital moments that spin–orbit coupling brings. The real moments on uranium, and their order, may be quite different, and in many such metals they vanish.", "Spin–orbit coupling takes the ground state's density of states at the Fermi level from 0.87 to 1.51 per eV per atom. So large a change may come from a sharp peak, and is then unreliable."]}, "run_times": {"this_property": ["r²SCAN single point (6 atoms, 10×10×10 k-mesh, spin-polarised): 1.8 min on 4 vCPUs (Intel Xeon).", "r²SCAN single point, 7 runs (spin-polarised): from 3.5 min (6 atoms, 10×10×10 k-mesh) to 64 min (12 atoms, 500 k-points) on 16 vCPUs (Intel Xeon), summing to 3.7 h.", "phonopy, phonon spectrum and thermal properties from given force constants (6 atoms): 2 s on 4 vCPUs (AMD EPYC).", "Together these used 59 vCPU-hours."]}}